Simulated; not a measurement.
{"formula": "Tl3Bi2ScS6", "space_group": "C2/m", "property": "spin–orbit splittings at the band edges", "method": {"name": "r²SCAN with spin–orbit coupling", "program": "dft", "known_error": "In our tests on 11 semiconductors with no atom heavier than tellurium, r²SCAN's split-off energies were typically 5% under the measured ones (in Carrier and Wei, arXiv:cond-mat/0403409), while its gaps are usually too narrow, and its spin splittings have had only one test against measurement (Sakano et al., arXiv:1205.3005)."}, "notes": ["The bands, and so the gap, were made self-consistent with spin–orbit coupling, with no atom moved.", "The crystal has an inversion, which with time reversal keeps every level twofold, so no band's spins are split.", "Coordinates of k are in the reciprocal axes of the conventional cell.", "The remaining notes are on the crystal's structure and ground state.", "Without spin–orbit coupling, the gap in r²SCAN+rVV10 of a compound of Pb, Bi or Po can be far wider than the real one, as it is in PbTe and Bi₂Te₃.", "With spin–orbit coupling a gap in r²SCAN+rVV10 is usually too narrow, so it needn't be nearer the real one than the gap without."], "caution": "Some of these results are doubtful; see the notes after them.", "structure": {"cell": {"a": 6.933, "b": 11.977, "c": 7.717, "beta": 107.32}, "sites": [["Tl", "2a", 0, 0, 0], ["Tl", "4g", 0, 0.3299, 0], ["Bi", "4h", 0, 0.1666, 0.5], ["Sc", "2d", 0, 0.5, 0.5], ["S", "4i", 0.2568, 0, 0.7062], ["S", "8j", 0.2227, 0.3439, 0.7012]], "relaxed_in": "r²SCAN+rVV10", "starting_structure": "a calculated one from the Alexandria database"}, "values": {"r²SCAN_gap_without_the_coupling_eV": 1.1, "r²SCAN_gap_with_the_coupling_eV": 0.78, "valence_top_at": "zone-boundary point k = (0, 0, 0.5)", "conduction_bottom_at": "zone-boundary point k = (0.5, 0.5, −0.5)", "valence_spin_splitting_meV": 0, "valence_spin_splitting_coefficient_α_eV_Å": 0, "conduction_spin_splitting_meV": 0, "conduction_spin_splitting_coefficient_α_eV_Å": 0}, "ground_state": {"method": "r²SCAN+rVV10", "program": "dft", "energy_above_hull_meV_per_atom": 4, "magnetic_order": "none"}, "notes_on_the_results": {"notes": ["In so narrow a gap the coupling may have inverted the bands, which this calculation doesn't check.", "Without the coupling, neither edge is a threefold level that lies clear of the other bands, so no split-off energy is given."]}, "run_times": {"this_property": ["r²SCAN single point (12 atoms, 32 k-points): 7 s on 4 vCPUs (Intel Xeon).", "r²SCAN single point (12 atoms, 160 k-points): 5 s on 16 vCPUs (AMD EPYC).", "r²SCAN single point with band energies (12 atoms, 32 k-points, bands at 76 k-points): 11 s on 16 vCPUs (Intel Xeon).", "r²SCAN single point with band energies, 2 runs (12 atoms, 32 k-points): 16 s (bands at 10 k-points) and 23 s (bands at 28 k-points) on 4 vCPUs (Intel Xeon).", "r²SCAN+SOC single point with band energies (12 atoms, 32 k-points, with a search for the band edges over many further k-points): 10 s on 16 vCPUs (AMD EPYC).", "Together these used 10 vCPU-minutes."]}}